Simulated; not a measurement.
{"formula": "Zr2ZnN", "space_group": "R-3m", "property": "orbital make-up of the electronic states", "method": {"name": "r²SCAN, with Löwdin's projections of the states", "program": "our DFT code", "known_error": "In our tests on 61 crystals, our DFT code and VASP agreed within 0.05 eV on a centre and 1 point on a share nine times in ten, but another choice of orbitals often changes a share by 10 to 60% of itself, and typically moves a centre by 0.1 eV, or by 0.3 for an early metal's d and 0.7 for a metal's p."}, "notes": ["Our DFT code projects the states on free atoms' orbitals, made orthogonal by Löwdin's method, and our own script averages over energy, so counts and shares are approximate.", "A shell's centre is the mean energy of the middle 80% of its filled states, over all its element's atoms, and its marks are the means around their 10% and 90% points. Its count includes its share of the bonds, so a formally empty shell has one too.", "What a shell has below the lowest energy that is counted, as in the 2s bands of N, O and F, is left out, so its count can be short.", "In our tests against measurement (in arXiv:1505.05245 and arXiv:2007.11150), r²SCAN put the d states of Zn and Cd 1.6 to 3.2 eV too high.", "Energies are from the Fermi level, and states are counted down to −12 eV, or −17 for Zn 3d. A shell may have gaps between its marks, so its centre is a mean and needn't be a level. Weight in a distant band can pull a mark far out, and the centre too.", "Densities of states are of both spins, and are converged to about 5%, except beside narrow peaks and in dips. Those at the Fermi level are averaged over about 0.1 eV, so beside a steep edge they take in its tail.", "The rest of the states lies in shells that aren't named, such as most elements' outer s, or in no orbital, as between the atoms. Most metals' empty p shells aren't projected on, so their neighbours' counts and shares take in part of that weight."], "caution": "The crystal's structure or ground state is in some doubt; see the notes after the results.", "structure": {"cell": {"a": 3.278, "c": 20.728}, "sites": [["Zr", "6c", 0, 0, 0.2271], ["Zn", "3a", 0, 0, 0], ["N", "3b", 0, 0, 0.5]], "relaxed_in": "r²SCAN", "starting_structure": "a calculated one from the Alexandria database"}, "values": {"filled_shells": {"Zr 4d": {"electrons_per_atom": 2.9, "centre_eV": -2.57, "lower_mark_eV": -5.8, "upper_mark_eV": -0.5}, "Zn 3d": {"electrons_per_atom": 9.9, "centre_eV": -7.04, "lower_mark_eV": -7.2, "upper_mark_eV": -6.9}, "N 2p": {"electrons_per_atom": 4.1, "centre_eV": -5.23, "lower_mark_eV": -6.1, "upper_mark_eV": -4.0}}, "states_at_the_fermi_level_per_eV_per_atom": 0.44, "mean_states_per_eV_per_atom_in_ranges_from_the_fermi_level": {"−1.5 to 0 eV": 0.57, "−0.3 to 0 eV": 0.55, "0 to 0.3 eV": 0.41, "0 to 1.5 eV": 0.4}, "shares_at_the_fermi_level_percent": {"Zr 4d": 71, "N 2p": 6, "Zn 3d": 1, "the rest": 22}, "states_at_the_fermi_level_per_eV_per_atom_of_its_element": {"Zr 4d": 0.63, "Zn 3d": 0.012, "N 2p": 0.11}}, "ground_state": {"method": "r²SCAN", "program": "our DFT code", "energy_above_hull_meV_per_atom": 97, "magnetic_order": "none"}, "notes_on_the_results": {"notes": ["Within 1.5 eV of the Fermi level the density of states, per eV and atom and averaged over about 0.1 eV, is highest (0.99) at the lower end of that range. Within 1.5 eV of the Fermi level it is lowest (0.32) at −0.50 eV.", "The remaining notes are on the crystal's structure and ground state.", "Another structure of this formula, one built by analogy with a form of Ti₂ZnN, in space group Cmcm, lies 70 meV per atom below the crystal."]}, "run_times": {"this_property": ["Our DFT code, r²SCAN single point with density of states (4 atoms, 13×13×13 k-mesh, 23×23×23 k-mesh for the density of states): 15 s on 16 vCPUs (AMD EPYC)."]}}